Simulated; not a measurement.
{"reaction": "Cr(PF3)5 → Cr(PF3)4 + PF3", "what": "Loss of PF3 from pentakis(trifluorophosphine)chromium as a neutral molecule, in the gas", "ligands": {"PF3": "trifluorophosphine"}, "about": "Each species is calculated as one uncharged molecule in vacuum, in its lowest form found, whatever its form in a real solid, liquid or vapour. Molecules are chosen to fill series, and some have never been made.", "series": ["Loss of PF3 from M(PF3)5 as a neutral molecule, in the gas", "Loss of PF3 from Cr(PF3)ₙ as a neutral molecule, in the gas"], "method": {"program": "The DFT code, in Gaussian basis sets, with all electrons and scalar relativity (X2C).", "structures": "Shapes, conformers and spins were searched with the learned potential OrbMol-v2. The lowest few of each spin were then relaxed in PBE0-D3(BJ), which also gave the harmonic vibrations. That used x2c-TZVPPall on C and H, and the energies' basis on other atoms.", "energies": "Single points on those structures, each with a search for lower electronic states, in x2c-TZVPPall (quadruple zeta from K on) with added diffuse functions, and with no counterpoise correction. Open shells are unrestricted, and so is a singlet where that lowers it. Each species has the spin that is lowest in ωB97M-V, which is the main method. ωB97M(2) is a double hybrid. Its second-order term can fail badly for a partly filled d shell, above all in the first row.", "CCSD(T)": "On restricted Hartree–Fock orbitals, in x2c-TZVPPall, plus MP2's change on going to x2c-QZVPPall with added diffuse functions. Hf to Hg instead have cc-pwCVTZ-PP and cc-pwCVQZ-PP, with core potentials. The valence is correlated, with any shells just under it, and the rest is frozen. It isn't extrapolated to a complete basis.", "thermal_terms": "An ideal gas at 1 bar, of rigid rotors with PBE0-D3(BJ)'s unscaled harmonic vibrations. The entropy of modes under about 100 cm⁻¹ is damped by Grimme's formula. Only one conformer counts, so entropies and free energies of floppy molecules are rough. All the methods share these terms, and the spin–orbit shift.", "charges_and_bond_orders": "Intrinsic charges and spin populations come from the DFT code's own form of intrinsic atomic orbitals, and bond orders are Wiberg–Mayer indices in similar orbitals.", "spin_orbit_coupling": "Only degenerate radicals' first-order lowering is counted, from their PBE0 orbitals, or for a free atom from the DFT code's built-in PBE atom."}, "check_against_measurements": "On 25 measured binding enthalpies of neutral ligands (mostly CO on transition metals, and amines and ethers on group 13), ωB97M-V is off by a mean of 13 kJ/mol (12%), and misses the marks that were set beforehand. Its changes between like molecules are 52% off, and 23 of the 27 clear ones have the right sign. The other methods' mean errors are PBE0-D3(BJ) 14% (a miss), r²SCAN-D4 17% (a miss), ωB97M(2) 27% (a miss), CCSD(T) 9.9% on 18. CCSD(T)'s leaves out 2 cases with a free Cu atom or opposed spins, withheld by a rule made after this check showed that such values can be far off.", "check_of_the_search": "Of 139 random reactions that were searched again, with 2.5 times the effort and other random starts, 0 of 263 species and 2 of 32 saddles came out over 4 kJ/mol lower. The largest fall in a barrier was 41 kJ/mol (13%). The reaction enthalpies moved by a mean of 0.1 kJ/mol (0.04%). That leaves out 1 whose repeat hadn't ended.", "products_less_reactants": {"enthalpy_at_298_K_kJ_per_mol": {"ωB97M-V": 158.8, "PBE0-D3(BJ)": 176.6, "r²SCAN-D4": 182.5, "ωB97M(2)": 188.5, "CCSD(T)": 173.8}, "agreement": "The 5 values agree on its sign. They span 30 kJ/mol, or 19% of ωB97M-V's.", "its_parts_kJ_per_mol": {"ωB97M-V electronic energy": 166.3, "spin–orbit shift": 0.0, "PBE0-D3(BJ) zero-point energy": -7.7, "heating to 298 K": 0.2}, "PBE0-D3(BJ)_entropy_at_298_K_J_per_mol_K": 184, "ωB97M-V_Gibbs_energy_at_1_bar_kJ_per_mol": {"298 K": 104, "500 K": 65, "700 K": 28}, "D3(BJ)_dispersion's_part_of_PBE0's_value_kJ_per_mol": 26.7}, "the_broken_bond_in_PBE0-D3(BJ)": {"ligand": "PF3", "distances_Å": {"Cr–P": 2.202}, "bond_order": 0.72, "relaxed_force_constant_N_per_m": 178, "ligand's_intrinsic_charge_e": 0.07, "ligand's_Bader_charge_e": -0.1, "electronic_energy_to_part_the_unrelaxed_fragments_kJ_per_mol": 197, "their_relaxation_afterwards_kJ_per_mol": {"the rest": -12, "the ligand": -1}}, "ceilings_on_the_rate": {"method": "A rough ceiling, as no path was searched: the equilibrium constant, times the rate at which the two products would rejoin if every collision of hard spheres 5 Å across did so, and at most kT/h. A barrier to rejoining, a change of spin or the need to line up makes the real rate lower, perhaps by powers of ten. It's the forward rate alone, in the high-pressure limit, so a small molecule at a reactor's pressure can be far slower, and a surface far faster. The rates aren't checked against measurements, and an error of 10 kJ/mol changes one 8-fold at 300 °C. The methods share their entropies, whose error can be tenfold too, and isn't in the spread.", "200 °C": {"log10_of_the_rate_per_s": {"ωB97M-V": 1.9, "PBE0-D3(BJ)": -0.1, "r²SCAN-D4": -0.8, "ωB97M(2)": -1.4, "CCSD(T)": 0.2}, "spread_across_methods_in_powers_of_ten": 3.3, "in_ωB97M-V": {"set_by": "the products' parting", "ΔH_kJ_per_mol": 157, "log10_of_the_prefactor_of_exp(−ΔH/RT)_per_s": 19.2}}, "300 °C": {"log10_of_the_rate_per_s": {"ωB97M-V": 4.9, "PBE0-D3(BJ)": 3.3, "r²SCAN-D4": 2.7, "ωB97M(2)": 2.2, "CCSD(T)": 3.5}, "spread_across_methods_in_powers_of_ten": 2.7, "in_ωB97M-V": {"set_by": "the products' parting", "ΔH_kJ_per_mol": 155, "log10_of_the_prefactor_of_exp(−ΔH/RT)_per_s": 19.1}}, "400 °C": {"log10_of_the_rate_per_s": {"ωB97M-V": 7.0, "PBE0-D3(BJ)": 5.7, "r²SCAN-D4": 5.2, "ωB97M(2)": 4.7, "CCSD(T)": 5.9}, "spread_across_methods_in_powers_of_ten": 2.3, "in_ωB97M-V": {"set_by": "the products' parting", "ΔH_kJ_per_mol": 154, "log10_of_the_prefactor_of_exp(−ΔH/RT)_per_s": 19.0}}}, "species": [{"species": "Cr(PF3)5", "name": "pentakis(trifluorophosphine)chromium", "formula": "CrF15P5", "spin": "singlet", "spins_tried": ["singlet", "triplet", "quintet"], "electronic_energies_of_other_low_spins_over_this_one_kJ_per_mol": {"triplet": {"ωB97M-V": 37.8, "PBE0-D3(BJ)": 31.3, "r²SCAN-D4": 41.5, "ωB97M(2)": 73.9}}, "starts_relaxed": {"by the learned potential": 42, "by DFT, until clearly higher": 6}, "in_PBE0-D3(BJ)": {"bonds_to_the_centre": [{"ligand": "PF3", "count": 4, "distances_Å": {"Cr–P": 2.2}, "bond_order": 0.72, "relaxed_force_constant_N_per_m": 175, "ligand's_intrinsic_charge_e": 0.07}, {"ligand": "PF3", "count": 1, "distances_Å": {"Cr–P": 2.135}, "bond_order": 0.96, "relaxed_force_constant_N_per_m": 237, "ligand's_intrinsic_charge_e": 0.0}], "angles_degrees": {"P–Cr–P": [89, 90, 91, 92, 93, 94, 175]}, "centre's_charge_e": {"intrinsic": -0.27, "Bader": 0.62}, "dipole_moment_D": 1.57, "highest_filled_level_eV": -7.64, "orbital_gap_eV": 4.03, "zero_point_energy_kJ_per_mol": 144.9, "entropy_at_298_K_J_per_mol_K": 695, "strongest_harmonic_infrared_bands_[cm⁻¹,km/mol]": [[530, 673], [847, 574], [858, 610], [902, 640], [919, 1602]], "atoms_Å": "Cr 0.000 0.000 0.000; F 3.109 0.692 -0.897; P 1.962 0.987 0.118; F 2.778 0.736 1.430; F 2.070 2.538 0.068; F -2.475 -1.773 -1.233; P -1.903 -1.098 0.046; F -3.235 -0.431 0.506; F -1.945 -2.339 1.000; F -0.005 -2.534 -2.130; P 0.861 -1.491 -1.361; F 1.883 -2.498 -0.733; F 1.713 -1.030 -2.581; F 0.448 1.932 -2.537; P -0.622 1.222 -1.636; F -1.464 0.607 -2.808; F -1.528 2.480 -1.401; F -0.711 0.879 2.994; P -0.760 1.402 1.519; F -2.230 1.906 1.498; F -0.098 2.792 1.763"}}, {"species": "Cr(PF3)4", "name": "tetrakis(trifluorophosphine)chromium", "formula": "CrF12P4", "spin": "singlet", "spins_tried": ["singlet", "triplet", "quintet"], "electronic_energies_of_other_low_spins_over_this_one_kJ_per_mol": {"quintet": {"ωB97M-V": 23.2, "PBE0-D3(BJ)": 8.0, "r²SCAN-D4": 37.1, "ωB97M(2)": 111.5}, "triplet": {"ωB97M-V": 38.7, "PBE0-D3(BJ)": 26.9, "r²SCAN-D4": 42.8, "ωB97M(2)": 84.4}}, "starts_relaxed": {"by the learned potential": 54, "by DFT, until clearly higher": 9}, "in_PBE0-D3(BJ)": {"bonds_to_the_centre": [{"ligand": "PF3", "count": 2, "distances_Å": {"Cr–P": 2.123}, "bond_order": 1.01, "relaxed_force_constant_N_per_m": 240, "ligand's_intrinsic_charge_e": 0.0}, {"ligand": "PF3", "count": 2, "distances_Å": {"Cr–P": 2.206}, "bond_order": 0.74, "relaxed_force_constant_N_per_m": 163, "ligand's_intrinsic_charge_e": 0.06}], "angles_degrees": {"P–Cr–P": [91, 92, 93, 176]}, "centre's_charge_e": {"intrinsic": -0.11, "Bader": 0.66}, "dipole_moment_D": 3.16, "highest_filled_level_eV": -7.25, "orbital_gap_eV": 3.95, "zero_point_energy_kJ_per_mol": 114.7, "entropy_at_298_K_J_per_mol_K": 605, "strongest_harmonic_infrared_bands_[cm⁻¹,km/mol]": [[514, 367], [841, 863], [868, 404], [878, 943], [926, 429]], "atoms_Å": "Cr 0.000 0.000 0.000; F -0.051 1.817 -2.681; P 0.149 0.382 -2.083; F 1.442 0.040 -2.899; F -0.872 -0.360 -3.023; F 2.690 -1.645 -0.955; P 1.363 -1.727 -0.160; F 1.937 -2.346 1.160; F 0.813 -3.052 -0.789; F -1.244 3.028 -0.372; P -1.465 1.629 0.257; F -1.807 2.096 1.713; F -2.933 1.397 -0.238; F 3.059 1.061 -0.091; P 1.612 1.303 0.460; F 1.561 2.834 0.132; F 2.007 1.445 1.977"}}, {"species": "PF3", "name": "phosphorus trifluoride", "formula": "F3P", "smiles": "FP(F)F", "spin": "singlet"}], "run_times": ["search over shapes, conformers and spins, with the learned potential OrbMol-v2, 3 runs (4 to 21 atoms): 13 to 178 s each on 4 vCPUs (AMD EPYC, Intel Xeon).", "PBE0-D3(BJ) relaxations and vibrations, in the DFT code, 2 runs (17 to 21 atoms): 12,234 to 14,007 s each on 16 vCPUs (AMD EPYC).", "single points in four functionals, with PBE0's charges and bond orders, in the DFT code, 5 runs (17 to 21 atoms): 283 to 870 s each on 16 vCPUs (AMD EPYC).", "PBE0-D3(BJ) relaxations and vibrations, in the DFT code (4 atoms): 23 s on 4 vCPUs (AMD EPYC).", "single points in four functionals, with PBE0's charges and bond orders, in the DFT code (4 atoms): 13 s on 4 vCPUs (AMD EPYC).", "CCSD(T) in a triple-zeta basis, and MP2 in a quadruple-zeta one, in the DFT code, 2 runs (17 to 21 atoms): 71 to 189 s each on one H200.", "CCSD(T) in a triple-zeta basis, and MP2 in a quadruple-zeta one, in the DFT code (4 atoms): 8 s on 4 vCPUs (AMD EPYC).", "PBE0-D3(BJ) single points of the two unrelaxed fragments, in the DFT code (17 atoms): 191 s on 8 vCPUs (AMD EPYC)."]}